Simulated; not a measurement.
{"title": "Selective deposition: the packing of a layer of BuCHCH₂ [1-hexene] on bare W(110)", "series": [{"series": "Selective deposition: a layer of BuCHCH₂ [1-hexene] on each surface", "what_changes": "the surface"}, {"series": "Selective deposition: a layer of each inhibitor on bare W(110)", "what_changes": "the inhibitor"}], "layer": "a layer of C₆H₁₁ from BuCHCH₂, held by C–W bonds", "equation": "BuCHCH₂ → C₆H₁₁* + ½ H₂", "notation": "A star marks what is bound to the surface.", "method": {"slab": "The slab was cut from the bulk crystal, with 4 atomic layers. The lowest 2 are held at the bulk's places. Its pattern was then repeated in a wider cell. For this record DFT relaxed all but the 42 held atoms of the slab's 84 (W₈₄), in a periodic cell of 12.94 by 12.94 Å at 118° (1.48 nm²) that is 27.5 Å high.", "dft": "Plane-wave PAW DFT, with a cutoff of 510 eV (around which the plane waves fade out), a 2×2 mesh of k-points shifted from Γ by 0.5 and 0.5 of a step, Gaussian smearing of 0.2 eV and a dipole correction. Each gas is one molecule in a box, at the same cutoff. Structures were converged on r²SCAN+rVV10's own forces, nearly always to 0.04 eV/Å, and to 0.1 unless a doubt says otherwise, by our optimiser, in which a learned potential only chooses the next point. Each energy is then a single point with a search for lower electronic states, magnetic ones included. The values in optB88-vdW, rev-vdW-DF2 and RPBE are such single points on r²SCAN+rVV10's structures, and not those methods' own minima or saddles. RPBE has no dispersion term, so can put a state that dispersion binds, as it does a large adsorbed molecule, far too high.", "form": "Its form is the product of a first reaction on the clean face: scission of one of its C–H bonds. Our rule on r²SCAN+rVV10's rates picked it as the likeliest to last, of the forms that were calculated. The hydrogen that it leaves on the face is taken to go as H₂, with no barrier calculated. The fragment may well go on to lose more, which this layer leaves out.", "search": "Molecules were added one at a time, from 597 starts in all, which the potential PET-MAD (PET-MAD-S 1.6, learned from r²SCAN without spin), with D3(BJ) added, relaxed and ranked. The molecules could change their sites, and evenly spaced starts were tried too. The best were also annealed from 450 K with a second learned potential. At each listed coverage DFT took a few steps from the best few of each search, and relaxed the lowest. A lower packing may exist."}, "known_errors": ["This method's transition states missed our check against measurements: r²SCAN+rVV10 put 18 of 19, mostly of small molecules on silicon and metals, lower against the gas than experiments do, and was off by 0.38 eV on average (76% of their mean size, or 3.7 decades in a rate at 250 °C), and rev-vdW-DF2 by 0.30 eV (59%). A second check judged r²SCAN+rVV10's mean errors by pass marks that we fixed beforehand. Its measurements are mostly of small molecules, and its desorptions mostly of weakly bound ones, near 200 K. The 55 free-energy barriers to desorption from metals were 22% off, mostly too high, which passes, but is no better than guessing one value for all (rev-vdW-DF2 was 30% off, mostly too low, and misses). Without Au and Ag r²SCAN+rVV10's error is 32%, which would miss. The 31 on bare oxides and graphite were 18% off, which passes (rev-vdW-DF2 was 29% off, and misses). The 20 prefactors of desorption were 1.5 decades off, mostly too high, which only just passes, but is no better than guessing one value for all. The 16 free-energy barriers to a first reaction on metals were 26% off, mostly too low, which misses (rev-vdW-DF2 was 26% off, mostly too low, and misses). The 14 free-energy barriers to a layer's decomposition on metals were 51% off, mostly too high, which misses, and is no better than guessing one value for all (rev-vdW-DF2 was 50% off, and misses). The worst was four times too high, in a perfect layer that left its fragments no free site, and 3 more layers gave no value. The 10 chances that a precursor reacts at a collision were 4.2 decades off, too high in 8, which misses, and is no better than guessing one value for all (rev-vdW-DF2 was 4.0 decades off, too high in 8, and misses). About half of those references are our estimates from the dose that saturates a face, whereas the calculation is for its best site. The 12 chances that H₂ or CH₄ reacts at a collision with a metal were 1.6 decades off, too high in 12, which passes (rev-vdW-DF2 was 1.0 decades off, too high in 10, and passes). The 43 full layers' densities were 27% off, which misses. On metals the outcome was right for 42 of 43 molecules that react on heating, and 18 of 27 that leave whole, which misses. Another 5 of its slowest cases hadn't ended. No rate was checked for a precursor of Mo, Ru or Hf, on a native oxide, or for any precursor on a layer.", "Of 30 random early layers that were searched again, twice as hard and from another seed, 28 (nine on conductors) were compared in r²SCAN+rVV10, as the other two had since been given another form. The full layer's count changed in 10 (36%), by one molecule in seven and by two in three, so its density is rough. At the same coverage the mean energy of adding moved by 0.05 eV on average (4% of its mean size), either way. The first molecule's moved by over 0.1 eV in five, and by 0.69 eV (32%) at most.", "Every molecule takes one form, that of the first on the clean face, and counts only if it lies about as close to the face as that. Later reactions, such as further bonds to the face or cross-links, are left out, as are the barriers to adding each molecule. The cell holds a whole number of molecules, so the density comes in steps of 0.67 per nm². A real layer has disorder and gaps that so small a cell can't show.", "Energies are electronic ones, extrapolated to no smearing, with no zero-point, thermal or entropy terms and no spin–orbit coupling. They hold for this slab and coverage, and the slab's size wasn't varied for this case.", "These are calculated steps on ideal slabs, and no forecast of whether or where a film grows, even where the methods agree. A rule that we built on such steps called 22 of 50 published cases of selective deposition rightly (44%), where always saying “no selectivity” gets 25."], "coverages": {"about": "An energy of adding is the equation's, for each molecule that was added since the row before, and is negative where that is favourable. Heights are those of each molecule's top atom above the clean face's four highest heavy atoms. The hidden share and the widest opening (a circle's diameter) are of the molecules' van der Waals spheres, seen from straight above. The spacing is the mean distance to the nearest molecule's foot. Charges are Bader's, for each molecule's largest fragment. All but the energies are r²SCAN+rVV10's.", "in_order": [{"molecules": 0, "per_nm2": 0.0, "dipole_e_Å": 0.07, "work_function_eV": 4.96}, {"molecules": 1, "per_nm2": 0.7, "energy_of_adding_eV": {"r²SCAN+rVV10": -2.25, "rev-vdW-DF2": -1.9, "optB88-vdW": -1.7, "RPBE": -0.33}, "bonds_to_the_face": {"C–W": {"for_each_molecule": 6.0, "mean_Å": 2.34}}, "heights_Å": [5.3], "spacing_Å": 12.9, "hidden_share": 0.24, "widest_opening_Å": 8.2, "charge_e": -1.02, "dipole_e_Å": 0.75, "work_function_eV": 4.12}, {"molecules": 2, "per_nm2": 1.3, "bonds_to_the_face": {"C–W": {"for_each_molecule": 6.0, "mean_Å": 2.34}}, "heights_Å": [4.7, 4.7], "spacing_Å": 4.8, "hidden_share": 0.52, "widest_opening_Å": 4.3, "charge_e": -1.11, "dipole_e_Å": 1.21, "work_function_eV": 3.56}, {"molecules": 3, "per_nm2": 2.0, "bonds_to_the_face": {"C–W": {"for_each_molecule": 7.0, "mean_Å": 2.4}}, "heights_Å": [4.5, 4.6, 5.9], "spacing_Å": 5.6, "hidden_share": 0.71, "widest_opening_Å": 4.2, "charge_e": -1.1, "dipole_e_Å": 1.63, "work_function_eV": 3.07}, {"molecules": 4, "per_nm2": 2.7, "bonds_to_the_face": {"C–W": {"for_each_molecule": 5.8, "mean_Å": 2.34}}, "heights_Å": [4.9, 5.2, 5.4, 5.9], "spacing_Å": 5.1, "hidden_share": 0.91, "widest_opening_Å": 1.8, "charge_e": -1.12, "dipole_e_Å": 1.7, "work_function_eV": 2.98}, {"molecules": 5, "per_nm2": 3.4, "is": "the full layer", "bonds_to_the_face": {"C–W": {"for_each_molecule": 5.0, "mean_Å": 2.35}}, "heights_Å": [4.9, 5.4, 5.7, 6.7, 8.4], "spacing_Å": 4.6, "hidden_share": 0.97, "widest_opening_Å": 0.7, "charge_e": -1.0, "dipole_e_Å": 1.65, "work_function_eV": 3.04}, {"molecules": 6, "per_nm2": 4.0, "is": "one more than the full layer", "bonds_to_the_face": {"C–W": {"for_each_molecule": 4.5, "mean_Å": 2.37}}, "heights_Å": [5.8, 5.9, 6.2, 6.5, 8.0, 8.5], "spacing_Å": 4.3, "hidden_share": 0.99, "widest_opening_Å": 0.7, "charge_e": -0.88, "dipole_e_Å": 1.59, "work_function_eV": 3.12}]}, "full_layer": {"criterion": "By our own criterion the layer is full once further molecules would each gain over 1.9 eV less than the first, on average. That is, roughly and within bounds of our own, how much more weakly a molecule could bind and still be taken up and stay at 200 °C.", "molecules": 5, "per_nm2": 3.4, "count_by_each_method_among_the_listed_coverages": {"r²SCAN+rVV10": 5, "rev-vdW-DF2": 5, "optB88-vdW": 6, "RPBE": 5}}, "values": [{"quantity": "the energy of adding the first molecule", "eV": {"r²SCAN+rVV10": -2.25, "rev-vdW-DF2": -1.9, "optB88-vdW": -1.7, "RPBE": -0.33}, "agreement": "The slab's 3 methods with dispersion agree on the sign, and span 0.55 eV, or 24% of r²SCAN+rVV10's value. RPBE, without dispersion, has the same sign as r²SCAN+rVV10."}, {"quantity": "the mean energy of adding a molecule, up to the full layer", "eV": {"r²SCAN+rVV10": -1.8, "rev-vdW-DF2": -1.52, "optB88-vdW": -1.44, "RPBE": 0.09}, "agreement": "The slab's 3 methods with dispersion agree on the sign, and span 0.36 eV, or 20% of r²SCAN+rVV10's value. RPBE, without dispersion, has the opposite sign to r²SCAN+rVV10."}], "notes": ["On a 3×3 mesh of k-points, r²SCAN+rVV10 moves the first molecule's energy by -0.14 eV (6%).", "On a 3×3 mesh of k-points, r²SCAN+rVV10 moves the full layer's mean energy by -0.02 eV (1%)."], "structure": {"about": "The full layer as r²SCAN+rVV10 relaxed it, in Å, without the hydrogens on carbon. The vacuum lies along +z.", "cell_in_the_plane": [[12.94, 0.0], [-5.99, 11.47]], "molecules": ["C -4.04 8.49 14.33; C -5.41 8.55 14.86; C -6.27 7.43 14.57; C -7.57 7.36 15.36; C -7.50 6.33 16.50; C -6.44 6.69 17.54", "C 2.69 10.68 14.35; C 4.06 10.68 14.87; C 4.94 11.78 14.51; C 6.23 11.91 15.30; C 6.36 13.25 16.01; C 7.65 13.39 16.80", "C 1.87 6.83 14.90; C 0.43 6.69 14.51; C -0.30 5.45 14.93; C -1.39 5.63 15.97; C -0.88 6.08 17.34; C -2.02 6.25 18.33", "C 3.98 3.63 14.32; C 4.68 2.46 14.86; C 4.14 1.16 14.56; C 4.77 0.01 15.33; C 3.95 -0.43 16.54; C 4.52 -1.68 17.19", "C 8.61 3.96 14.71; C 8.38 2.87 15.67; C 7.58 2.93 16.75; C 7.35 1.78 17.68; C 7.84 2.03 19.11; C 7.55 0.86 20.03"], "atoms_of_the_face_that_they_are_bonded_to": "W 2.33 3.79 12.62; W 2.11 6.59 12.76; W -0.53 8.18 12.67; W -0.80 10.88 12.67; W 5.05 2.21 12.72; W 4.81 4.93 12.59; W 1.92 9.31 12.61; W 7.76 0.56 12.62; W 7.57 3.29 12.75; W 7.27 5.98 12.64; W 4.42 10.37 12.73; W 10.32 1.67 12.61; W 10.01 4.38 12.70; W -3.13 7.10 12.63; W 7.15 8.74 12.73; W 0.01 0.03 12.68; W -0.41 5.42 12.74; W -3.27 9.82 12.61; W 2.51 1.02 12.67"}, "run_times": ["search for a layer's packing with the learned potential PET-MAD and D3(BJ), 10 runs (101 to 254 atoms): 275 to 1,791 s each on 32 vCPUs (AMD EPYC).", "r²SCAN+rVV10 relaxation, with the learned potential PET-MAD choosing the steps, 3 runs (84 to 152 atoms): 94 to 162 s each on 16 vCPUs (AMD EPYC).", "r²SCAN+rVV10 single point, with a search for lower electronic states, 13 runs (84 to 254 atoms): 715 to 3,484 s each on 16 vCPUs (AMD EPYC, Intel Xeon).", "anneals by molecular dynamics, and relaxations with a learned potential, and not DFT, 10 runs (101 to 254 atoms): 130 to 174 s each on one shared H100.", "r²SCAN+rVV10 start of a relaxation, with the learned potential PET-MAD choosing the steps, 50 runs (101 to 254 atoms): 136 to 929 s each on 16 vCPUs (AMD EPYC, Intel Xeon).", "r²SCAN+rVV10 relaxation of a molecule in the DFT code, with the learned potential PET-MAD choosing the steps, 2 runs (2 to 18 atoms): 13 to 35 s each on 8 vCPUs (AMD EPYC, Intel Xeon).", "r²SCAN+rVV10 single point of a molecule in the DFT code, with a search for lower electronic states, 2 runs (2 to 18 atoms): 14 to 77 s each on 8 vCPUs (AMD EPYC, Intel Xeon).", "search for a layer's weakest molecule with the learned potential PET-MAD and D3(BJ) (169 atoms): 136 s on 16 vCPUs (AMD EPYC).", "rev-vdW-DF2 single point, with a search for lower electronic states, 8 runs (84 to 186 atoms): 321 to 2,854 s each on 16 vCPUs (AMD EPYC, Intel Xeon).", "optB88-vdW single point, with a search for lower electronic states, 8 runs (84 to 186 atoms): 407 to 1,583 s each on 16 vCPUs (AMD EPYC, Intel Xeon).", "RPBE single point, with a search for lower electronic states, 8 runs (84 to 186 atoms): 423 to 2,162 s each on 16 vCPUs (AMD EPYC, Intel Xeon).", "rev-vdW-DF2 single point of a molecule in the DFT code, with a search for lower electronic states, 2 runs (2 to 18 atoms): 14 to 19 s each on 8 vCPUs (AMD EPYC).", "optB88-vdW single point of a molecule in the DFT code, with a search for lower electronic states, 2 runs (2 to 18 atoms): 14 to 20 s each on 8 vCPUs (AMD EPYC).", "RPBE single point of a molecule in the DFT code, with a search for lower electronic states, 2 runs (2 to 18 atoms): 7 to 11 s each on 8 vCPUs (AMD EPYC).", "r²SCAN+rVV10 single point, with a search for lower electronic states, 3 runs (84 to 169 atoms): 567 to 675 s each on 32 vCPUs (AMD EPYC)."]}